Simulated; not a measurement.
{"formula": "Li2Ca2Si5O13", "space_group": "P-1", "property": "dielectric response", "method": {"name": "r²SCAN perturbation theory, at 0 K", "program": "dft", "known_error": "In our tests against measurements, in r²SCAN, electronic permittivities of main-group and closed-shell compounds were typically 4% too high (65 crystals), and static ones under 20 were 4% off (85, mostly measured at room temperature)."}, "notes": ["The indices and the reflectance, at normal incidence, hold well below the gap and above the vibrations, and the polarisability is by Clausius and Mossotti's relation. A single permittivity is a mean over directions, and the single index and the reflectance follow from the mean electronic permittivity. The principal indices are listed lowest first, and the birefringence is their spread.", "Tensors have x along a and y in the plane of a and b, and a Born tensor is that of the atom at its site's listed position, with a row for each direction of the field. An element's sites are numbered in the structure's order.", "The listed frequencies are harmonic, at Γ and transverse, with each degenerate set given once. Stability away from Γ wasn't calculated.", "The remaining notes are on the crystal's structure and ground state.", "The gap in r²SCAN is typically 20 to 30% too narrow, by our tests."], "structure": {"cell": {"a": 7.506, "b": 7.746, "c": 10.197, "alpha": 83.34, "beta": 68.76, "gamma": 75.87}, "sites": [["Li", "2i", 0.1641, 0.406, 0.248], ["Li", "2i", 0.1808, 0.0759, 0.3646], ["Ca", "2i", 0.0237, 0.1678, 0.105], ["Ca", "2i", 0.4504, 0.8558, 0.8925], ["Si", "2i", 0.1481, 0.2289, 0.7631], ["Si", "2i", 0.2167, 0.6909, 0.5392], ["Si", "2i", 0.2636, 0.7665, 0.2353], ["Si", "2i", 0.3162, 0.4504, 0.9087], ["Si", "2i", 0.3661, 0.2997, 0.4601], ["O", "2i", 0.0267, 0.7629, 0.6691], ["O", "2i", 0.0737, 0.6917, 0.2434], ["O", "2i", 0.1588, 0.059, 0.8682], ["O", "2i", 0.1975, 0.3958, 0.8161], ["O", "2i", 0.2194, 0.8229, 0.3979], ["O", "2i", 0.2198, 0.4961, 0.4935], ["O", "2i", 0.2534, 0.661, 0.9262], ["O", "2i", 0.2786, 0.3283, 0.0515], ["O", "2i", 0.2941, 0.1768, 0.6034], ["O", "2i", 0.2968, 0.9427, 0.1386], ["O", "2i", 0.3497, 0.2232, 0.3282], ["O", "2i", 0.413, 0.6847, 0.5698], ["O", "2i", 0.4478, 0.6, 0.1885]], "relaxed_in": "r²SCAN", "starting_structure": "a calculated one from the Materials Project"}, "values": {"static_permittivity": 7.12, "electronic_permittivity": 2.58, "ionic_permittivity": 4.55, "refractive_index": 1.6, "principal_refractive_indices": [1.596, 1.609, 1.61], "birefringence": 0.013, "reflectance_below_the_gap": 0.054, "electronic_polarisability_Å3_per_formula_unit": 22.0, "static_permittivity_tensor": [[6.65, 0.13, -0.12], [0.13, 6.15, 0.35], [-0.12, 0.35, 8.57]], "electronic_permittivity_tensor": [[2.59, 0, 0], [0, 2.55, 0.01], [0, 0.01, 2.59]], "born_charges_e": [{"site": "Li1", "mean": 1.09, "tensor": [[1.09, 0.02, 0], [0.02, 1.09, -0.01], [0, -0.07, 1.09]]}, {"site": "Li2", "mean": 1.03, "tensor": [[0.98, 0, 0.02], [0.03, 1.17, 0.05], [0.01, 0.07, 0.95]]}, {"site": "Ca1", "mean": 2.37, "tensor": [[2.43, -0.02, 0.03], [-0.07, 2.34, 0.07], [0.05, 0.05, 2.32]]}, {"site": "Ca2", "mean": 2.4, "tensor": [[2.48, -0.02, -0.04], [0.01, 2.33, 0.09], [-0.05, 0.06, 2.39]]}, {"site": "Si1", "mean": 3.19, "tensor": [[3.3, 0.07, 0], [0.16, 2.91, -0.34], [-0.02, 0.04, 3.36]]}, {"site": "Si2", "mean": 3.2, "tensor": [[3.21, -0.25, 0.12], [-0.06, 3.03, 0.11], [-0.13, -0.08, 3.36]]}, {"site": "Si3", "mean": 3.15, "tensor": [[3.25, -0.07, 0.01], [-0.12, 2.94, -0.24], [-0.01, 0.09, 3.26]]}, {"site": "Si4", "mean": 3.12, "tensor": [[3.16, 0.02, 0], [0, 3.26, 0.19], [0.01, -0.02, 2.95]]}, {"site": "Si5", "mean": 3.22, "tensor": [[3.2, 0.23, -0.14], [-0.01, 3.03, 0.1], [0.12, -0.07, 3.41]]}, {"site": "O1", "mean": -1.72, "tensor": [[-1.56, 0.17, 0.24], [0.17, -1.47, -0.33], [0.25, -0.3, -2.12]]}, {"site": "O2", "mean": -1.76, "tensor": [[-2.84, 0.03, 0.01], [0.01, -1.27, 0.1], [0, 0.04, -1.17]]}, {"site": "O3", "mean": -1.78, "tensor": [[-1.58, 0.01, -0.07], [0.03, -2.04, 0.37], [-0.06, 0.32, -1.73]]}, {"site": "O4", "mean": -1.78, "tensor": [[-2.05, -0.7, -0.61], [-0.58, -1.73, -0.28], [-0.55, -0.34, -1.56]]}, {"site": "O5", "mean": -1.75, "tensor": [[-1.15, 0.11, -0.39], [0.07, -1.49, 0.3], [-0.24, 0.26, -2.61]]}, {"site": "O6", "mean": -1.71, "tensor": [[-1.22, 0.04, -0.01], [0.05, -2.54, -0.34], [-0.02, -0.23, -1.36]]}, {"site": "O7", "mean": -1.8, "tensor": [[-1.74, -0.02, -0.01], [0, -2.39, -0.04], [-0.01, -0.05, -1.25]]}, {"site": "O8", "mean": -1.77, "tensor": [[-1.71, 0.01, -0.01], [-0.01, -1.67, 0.3], [-0.01, 0.43, -1.92]]}, {"site": "O9", "mean": -1.71, "tensor": [[-1.19, -0.11, 0.41], [-0.07, -1.28, 0.29], [0.27, 0.22, -2.67]]}, {"site": "O10", "mean": -1.78, "tensor": [[-1.55, 0, 0.06], [-0.02, -2.01, 0.26], [0.06, 0.25, -1.8]]}, {"site": "O11", "mean": -1.73, "tensor": [[-1.54, -0.16, -0.22], [-0.17, -1.46, -0.36], [-0.22, -0.34, -2.18]]}, {"site": "O12", "mean": -1.72, "tensor": [[-2.92, -0.04, 0.01], [-0.01, -1.05, -0.02], [-0.01, 0, -1.2]]}, {"site": "O13", "mean": -1.76, "tensor": [[-2.05, 0.67, 0.6], [0.56, -1.69, -0.28], [0.57, -0.33, -1.53]]}], "infrared_active_frequencies_cm-1": [89, 108, 120, 131, 148, 153, 157, 176, 190, 199, 208, 210, 229, 237, 243, 255, 264, 279, 295, 302, 309, 313, 324, 331, 334, 362, 366, 372, 380, 399, 404, 412, 434, 437, 446, 454, 474, 485, 493, 517, 525, 567, 593, 620, 646, 677, 685, 701, 780, 792, 916, 946, 961, 982, 988, 1014, 1024, 1036, 1057, 1076, 1099, 1112, 1196], "permittivity_that_each_adds": [0.34, 0.13, 0.04, 0.09, 0.29, 0.32, 0.01, 0.21, 0.18, 0.15, 0.07, 0.09, 0.19, 0.12, 0.02, 0.07, 0.07, 0.01, 0.06, 0.07, 0.07, 0.01, 0.04, 0.06, 0.04, 0.03, 0.06, 0.07, 0.03, 0.05, 0.02, 0.13, 0.12, 0.13, 0.07, 0.15, 0.07, 0.05, 0.01, 0.02, 0.01, 0.01, 0.02, 0.05, 0.04, 0.04, 0.01, 0.01, 0.03, 0.03, 0.06, 0.09, 0.02, 0.12, 0.05, 0.0, 0.01, 0.02, 0.05, 0.0, 0.01, 0.07, 0.03], "other_optical_frequencies_cm-1": [68, 82, 97, 112, 122, 125, 129, 144, 155, 159, 177, 187, 196, 211, 215, 222, 234, 240, 252, 266, 272, 288, 293, 303, 318, 327, 337, 344, 364, 369, 379, 391, 401, 410, 420, 432, 441, 448, 456, 469, 482, 493, 506, 525, 553, 584, 617, 648, 668, 699, 759, 802, 829, 912, 945, 959, 986, 998, 1006, 1019, 1030, 1060, 1078, 1090, 1100, 1177], "highest_polar_longitudinal_frequency_cm-1": 1234}, "ground_state": {"method": "r²SCAN", "program": "dft", "energy_above_hull_meV_per_atom": 5, "magnetic_order": "none"}, "notes_on_the_results": {"notes": ["Of the 4.55 that the ions add to the mean permittivity, 0.34 comes from the vibration at 89 cm⁻¹ (kinetic energy 56% O, 16% Si, 15% Li and 12% Ca). The polar vibrations' mean frequency, weighted by what each adds and taken over inverse squares, is 189 cm⁻¹.", "The lowest optical vibration's kinetic energy is 60% O and 32% Si, and the highest one's 80% O and 19% Si.", "The structure's symmetry forbids piezoelectricity."]}, "run_times": {"this_property": ["r²SCAN DFPT Γ-point phonons, permittivity and Born charges with their ground state (44 atoms, 18 k-points, further k-points of its own for the field's response): 2.6 min on 16 vCPUs (Intel Xeon)."]}}